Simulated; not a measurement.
{"formula": "Sc4AsS2", "space_group": "Cmcm", "property": "electric field gradients and quadrupole couplings", "method": {"name": "r²SCAN", "program": "dft", "known_error": "In our tests on 74 crystals, 83 quadrupole couplings of various elements lay typically 10% from the measured ones, and within 25% four times in five, though small ones can be far off."}, "notes": ["The gradients are for atoms at rest. Vzz is the tensor's principal value of largest size. A coupling is the size of eQVzz/h, for the isotope's tabulated quadrupole moment Q (Stone, IAEA, INDC(NDS)-0833, 2021). A site's number counts its element's sites in the structure's order."], "caution": "Some of these results are doubtful; see the notes after them.", "structure": {"cell": {"a": 3.698, "b": 11.968, "c": 12.138}, "sites": [["Sc", "4a", 0, 0, 0], ["Sc", "4c", 0, 0.4445, 0.25], ["Sc", "8f", 0, 0.2705, 0.6216], ["As", "4c", 0, 0.1074, 0.25], ["S", "8f", 0, 0.3648, 0.0612]], "relaxed_in": "r²SCAN", "starting_structure": "a calculated one from the Open Quantum Materials Database"}, "values": {"sites": {"Sc1": {"Vzz_1e21_V_per_m2": 3.16, "asymmetry": 0.09, "isotope": "45Sc", "quadrupole_coupling_size_MHz": 16.8, "highest_NQR_line_MHz": 3.59}, "Sc2": {"Vzz_1e21_V_per_m2": 0.51, "asymmetry": 0.62, "isotope": "45Sc", "quadrupole_coupling_size_MHz": 2.69, "highest_NQR_line_MHz": 0.554}, "Sc3": {"Vzz_1e21_V_per_m2": -2.07, "asymmetry": 0.12, "isotope": "45Sc", "quadrupole_coupling_size_MHz": 11.0, "highest_NQR_line_MHz": 2.36}, "As": {"Vzz_1e21_V_per_m2": 9.42, "asymmetry": 0.69, "Vzz_axis": "along c", "isotope": "75As", "quadrupole_coupling_size_MHz": 70.9, "highest_NQR_line_MHz": 38.2}, "S": {"Vzz_1e21_V_per_m2": -1.26, "asymmetry": 0.37, "isotope": "33S", "quadrupole_coupling_size_MHz": 2.11, "highest_NQR_line_MHz": 1.08}}}, "ground_state": {"method": "r²SCAN", "program": "dft", "energy_above_hull_meV_per_atom": 11, "magnetic_order": "none"}, "notes_on_the_results": {"notes": ["By Löwdin's projections, As's p orbital along the axis of Vzz holds 1.37 electrons, and the two across it 1.40 each on average. These counts move charge from anions to cations, so they compare only between sites with like neighbours, and to about 0.03 electron. In our tests an imbalance of under 0.2 electron followed the gradient poorly.", "At Sc1, Sc2, Sc3 and S, a coarser mesh of k-points may change the gradient by up to a quarter, or by 0.04 × 10²¹ V/m² where it is small."]}, "run_times": {"this_property": ["r²SCAN single point with electric field gradients, 2 runs (14 atoms): 9 s (324 k-points) and 17 s (768 k-points) on 16 vCPUs (AMD EPYC).", "r²SCAN single point (14 atoms, 324 k-points): 15 s on 16 vCPUs (AMD EPYC).", "Together these used 11 vCPU-minutes."]}}